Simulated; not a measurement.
{"material": "amorphous H₃₅C₂₇B₂₀N₁₈ at 2.820 g/cm³", "nominal_atomic_percent": {"B": 20.0, "C": 27.0, "H": 35.0, "N": 18.0}, "how_its_cells_were_made": "Learned potentials (NEPs) cooled 6 melts of about 133 atoms (starting temperature 4000 K) at 8.8 to 560 K/ps, at the stated density. Of several coolings of each, the amorphous one of lowest energy was annealed by the learned potential PET-MAD. The amorphous ones were 6 from NEP89. VASP, in r²SCAN+rVV10 without spin, then relaxed each glass's atoms at 0 K. Springs hindered gas molecules from forming while it was hot. The density is an input. So fast a quench leaves far more dangling bonds than a real film has, and the composition may really crystallise or unmix.", "cell": "Number 3 of 6. One cell's values scatter about the glass's.", "atoms_in_the_cell": {"B": 27, "C": 36, "H": 47, "N": 24}, "structure": {"method": "A learned potential's quench, last relaxed in r²SCAN+rVV10 by our DFT code.", "cubic_cell_side_angstrom": 8.673, "positions_angstrom": {"B": [[1.46, 7.21, 1.05], [4.03, 8.67, 3.37], [4.89, 3.75, 6.96], [5.82, 6.37, 0.59], [5.88, 3.86, 4.0], [1.33, 0.92, 0.59], [8.36, 3.03, 2.24], [8.38, 0.77, 7.94], [8.29, 8.29, 2.13], [5.37, 7.86, 7.14], [6.1, 2.72, 1.49], [3.07, 4.04, 8.24], [6.54, 5.68, 5.53], [1.37, 4.59, 3.33], [4.39, 3.63, 1.72], [1.94, 3.17, 1.43], [7.35, 8.04, 6.11], [1.45, 2.33, 4.74], [3.16, 6.51, 3.76], [7.0, 2.15, 6.26], [7.65, 0.67, 3.76], [1.08, 4.7, 5.77], [0.28, 7.0, 4.62], [0.75, 3.03, 8.0], [3.04, 1.99, 3.14], [1.6, 0.0, 3.56], [5.2, 2.06, 4.45]], "C": [[6.96, 4.4, 4.93], [5.87, 1.37, 5.68], [4.35, 4.42, 5.71], [7.12, 0.63, 5.27], [8.65, 2.81, 4.63], [4.88, 5.42, 8.53], [3.26, 5.66, 1.66], [3.86, 6.19, 7.7], [1.33, 7.12, 5.96], [5.98, 0.28, 1.76], [7.26, 1.87, 7.74], [4.18, 2.83, 7.86], [5.86, 4.64, 7.61], [4.52, 0.14, 1.89], [4.08, 1.08, 0.78], [1.18, 3.8, 4.59], [6.33, 2.54, 3.31], [4.65, 6.46, 4.16], [8.24, 5.81, 1.3], [2.23, 8.31, 6.34], [5.99, 1.27, 8.2], [2.7, 5.38, 7.33], [7.21, 5.7, 0.32], [7.82, 3.12, 8.44], [1.55, 0.95, 6.54], [5.67, 3.91, 2.48], [2.08, 5.81, 6.01], [3.96, 4.68, 0.74], [7.68, 3.28, 5.61], [7.23, 4.48, 8.1], [0.52, 7.11, 7.2], [4.97, 5.84, 5.48], [7.95, 5.64, 2.71], [7.83, 2.27, 3.45], [6.26, 0.05, 0.35], [5.01, 2.14, 0.28]], "H": [[0.98, 1.75, 2.86], [2.73, 8.07, 7.28], [8.11, 1.53, 1.27], [3.49, 2.09, 7.52], [1.63, 5.15, 0.79], [7.8, 4.77, 4.41], [7.0, 7.18, 4.38], [2.41, 2.78, 6.43], [3.66, 7.26, 6.06], [5.2, 5.94, 3.38], [5.64, 6.55, 1.77], [3.52, 4.62, 3.42], [3.29, 4.41, 5.74], [3.14, 1.52, 0.9], [6.13, 5.53, 6.96], [7.27, 8.5, 0.29], [1.05, 6.49, 2.81], [4.29, 1.05, 6.92], [7.71, 4.62, 2.89], [0.04, 5.14, 6.02], [8.21, 3.7, 6.4], [7.1, 6.25, 2.99], [0.29, 5.07, 1.06], [0.08, 6.14, 7.36], [6.0, 7.95, 3.54], [0.95, 3.65, 6.9], [7.85, 4.8, 7.29], [6.13, 1.34, 1.9], [0.66, 0.83, 5.95], [2.98, 8.53, 5.59], [3.03, 8.28, 0.64], [3.93, 6.49, 1.82], [7.48, 6.42, 8.24], [1.74, 1.84, 1.27], [6.29, 4.65, 2.02], [2.79, 5.87, 5.17], [8.3, 7.49, 0.32], [1.24, 7.25, 7.98], [6.27, 7.56, 6.41], [3.57, 7.02, 8.32], [3.97, 0.47, 8.57], [5.21, 8.25, 5.04], [3.41, 1.41, 4.97], [4.36, 7.83, 1.46], [1.88, 5.68, 7.95], [8.0, 1.23, 5.63], [3.79, 3.47, 4.06]], "N": [[3.23, 2.96, 2.2], [1.06, 1.42, 7.83], [2.3, 1.95, 5.87], [2.73, 7.85, 3.56], [4.44, 6.8, 6.51], [5.07, 7.84, 4.13], [8.21, 8.15, 7.27], [5.57, 7.64, 8.5], [7.51, 6.84, 5.19], [2.08, 8.39, 0.85], [7.48, 2.94, 1.14], [0.02, 7.15, 1.2], [3.96, 1.34, 4.03], [0.91, 3.7, 2.25], [2.81, 5.24, 3.09], [1.82, 3.58, 0.1], [8.65, 0.69, 1.12], [4.61, 3.52, 4.64], [0.5, 5.93, 3.45], [5.24, 0.71, 6.88], [1.75, 1.44, 3.44], [2.06, 6.01, 1.14], [0.23, 8.31, 3.66], [6.93, 8.45, 2.68]]}}, "density": {"method": "It's an input.", "g_per_cm3": 2.82}, "pressure": {"method": "The static pressure at that density, in r²SCAN+rVV10 by our DFT code.", "known_error": "It was within 1.5 GPa of VASP's in 19 films. It depends on the quench, and isn't a prediction of a deposited film's stress.", "caution": "Some of these results are doubtful; see the notes after them.", "gpa": 45.9, "notes_on_the_results": {"caution": ["At this density the quenched network is strongly compressed, so the values below aren't those of a film that is free of stress."]}}, "thermal_conductivity": {"method": "Calculated by the harmonic theory of Allen and Feldman, in r²SCAN+rVV10 without spin, by our plane-wave PAW DFT code. That relaxed the cell's atoms again at its volume, to 0.003 eV/Å, and found its force constants by perturbation theory, at 500 eV and the k-point (¼, ¼, ¼). They were interpolated to 4×4×4 wavevectors, with the long-ranged forces of the Born charges. A mode's diffusivity sums its couplings to the others by the heat flux, and we gave that sum's delta function a Gaussian's standard deviation of 2.6 meV, which is four spacings of the lower half of the modes. The modes have Bose–Einstein statistics, and the structure is frozen at every temperature. Anharmonicity, the long free paths of sound waves, any electrons' heat and a film's interfaces are left out.", "known_error": "It failed its check, and can read far too low. For 17 films of silicon nitride, silicon and carbon at room temperature, it gave a median 0.7 of the measured value, and 0.4 to 1.0 for eight in ten. It told them apart no better than one constant does. Hydrogenated silicon came out at a third of the measured value, and a bulk diamond-like carbon at under a tenth. Three carbon films read 0.8 to 1.5 at room temperature, and 0.4 to 0.9 at 100 K.", "cautions": ["Some of these results are doubtful; see the notes after them."], "at_300_k_w_per_m_k": 1.68, "along_x_y_and_z_at_300_k_w_per_m_k": [1.62, 1.78, 1.66], "by_temperature_w_per_m_k": {"100 K": 0.416, "150 K": 0.774, "200 K": 1.12, "250 K": 1.42, "300 K": 1.68, "400 K": 2.08, "500 K": 2.35, "600 K": 2.54}, "notes_on_the_results": {"cautions": ["In this cell, halving or doubling the Gaussian changes the value at 100 K by 29%."]}}, "dielectric_response": {"method": "Perturbation theory in r²SCAN+rVV10 by our DFT code, on a shifted 2×2×2 mesh, with the ions' part from the harmonic modes at Γ. One soft mode can dominate that part in a cell.", "known_error": "These weren't checked against measurements, and defect levels in a quenched cell's gap can inflate them. In 16 cells the electronic constant was a median 7% above that of a method in VASP, and the static one 11%.", "electronic_dielectric_constant": 5.42, "static_dielectric_constant": 8.24, "mean_born_charges_e": {"B": 1.81, "C": -0.29, "H": 0.14, "N": -1.87}}, "run_times": ["r²SCAN+rVV10 relaxation, perturbation theory with a field and Allen–Feldman sums in our DFT code (134 atoms): 443 s on 16 vCPUs (AMD EPYC)."]}